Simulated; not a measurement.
{"formula": "ScCuIn2", "space_group": "Cmcm", "property": "optical response and colour of a metal", "method": {"name": "r²SCAN", "program": "dft", "known_error": "In our tests on 21 metals, its reflectance near 633 nm missed the measured one by 4 percentage points in the median, but by 19 to 28 in copper, TiN and AuAl₂, and in an earlier test by 38 in VN."}, "notes": ["The spectrum is that of independent particles, without local fields or spin–orbit coupling. The free electrons' damping isn't calculated, but taken as 0.1 eV. The transitions between bands are smeared by 0.1 eV, and their lifetimes, which would smooth peaks and dips, are left out.", "A reflectance is a flat surface's at normal incidence, and the colour is that of its mirror reflection in daylight. They and ε are means over polarisations. The film is free-standing and has that mean ε, and the sunlight is AM1.5G. The sphere is far smaller than the wavelength, and a value for a range is a mean over photon energy. The dip is the lowest clear local minimum from 390 to 750 nm, and its place is only rough.", "r²SCAN puts the filled d bands of Cu too high, so any transitions from them begin too low, in a true metal by some tenths of an eV.", "The lowest plasmon is taken as the first energy at which ε₁ rises through zero with an ε₂ under 2, or under 5 if that zero is sharp. The strongest peak of energy loss can lie far higher. Over 8 eV ε₁ often grazes zero, so the plasmon can be many eV wide, and another zero could have counted. Its energy hasn't been tested against measurement."], "caution": "The crystal's structure or ground state is in some doubt; see the notes after the results.", "structure": {"cell": {"a": 4.257, "b": 10.368, "c": 7.146}, "sites": [["Sc", "4c", 0, 0.0729, 0.25], ["Cu", "4c", 0, 0.7912, 0.25], ["In", "8f", 0, 0.364, 0.0456]], "relaxed_in": "r²SCAN", "starting_structure": "a calculated one from the Alexandria database"}, "values": {"unscreened_plasma_energy_of_free_electrons_eV": 3.75, "least_unscreened_plasma_energy_over_polarisations_eV": 3.32, "polarisation_of_plasmon_and_onset": "along b", "lowest_plasmon_eV": 12.52, "interband_onset_eV": null, "reflectance_percent": {"450 nm": 50, "550 nm": 52, "633 nm": 54, "650 nm": 54}, "permittivity_at_633_nm": {"ε1": 0.51, "ε2": 20}, "dip_in_reflectance": {"wavelength_nm": 480, "reflectance_percent": 49}, "interband_ε2": {"0.5 eV": 34, "0.75 eV": 35, "1 eV": 34, "1.25 eV": 28, "1.5 eV": 30, "2 eV": 19, "3 eV": 22, "5 eV": 7.7}, "colour_CIELAB": {"L*": 77, "a*": 1, "b*": 1, "C*": 2}, "sunlight_absorbed_by_an_opaque_piece_percent": 44, "daylight_through_a_10_nm_film_percent": 24, "width_of_hyperbolic_range_eV": 0.0, "absorption_of_a_small_sphere_in_water_um2_per_um3": {"400 to 700 nm": 12, "700 to 1350 nm": 4.5}, "mean_interband_ε2_from_800_to_2500_nm": 31}, "ground_state": {"method": "r²SCAN", "program": "dft", "energy_above_hull_meV_per_atom": 58, "magnetic_order": "none"}, "notes_on_the_results": {"notes": ["The free electrons' plasma energy is 3.75 eV (3.6 along a, 4.2 along b and 3.3 along c). The plasmon is given for light polarised along b, where the crystal conducts best. That polarisation's ε₁ first rises through zero at 0.76 eV, but with an ε₂ of 38 that is too damped to count as a plasmon. The lowest zero that is sharp, or has little loss, is the plasmon at 12.52 eV.", "For light polarised along b, the ε₂ of the transitions between bands is already over 1 at 0.3 eV, the lowest energy that is looked at, so no onset is given. A clear window, in which it stays under 1 just above the plasmon, is looked for only where the plasmon lies under 5 eV.", "At 633 nm, by axis, ε is 3.4 + 17i along a, −5.4 + 21i along b and 3.5 + 22i along c. Depending on the polarisation, it reflects 47% along a, 60% along b and 53% along c, a contrast of 13 points.", "The absorption of a small sphere of it in water has no strong, clear peak between 0.5 and 5 eV, but rises to 59 μm² per μm³ by 5 eV. The sphere's plasmon needs ε₁ near −3.5 and a small ε₂.", "From 1.50 eV to 3.24 eV, ε₁ is negative for one polarisation and positive for another, and that is the widest of several such stretches. But to count as hyperbolic it has to be larger in size than ε₂ in both, and no such range is 0.05 eV wide. Within that stretch it comes nearest at 2.20 eV, where ε is 6.6 + 17i along a, −4.4 + 18i along b and 3.5 + 21i along c.", "The remaining notes are on the crystal's structure and ground state.", "Another structure of this formula, one from Alexandria in space group I4/mmm, lies 47 meV per atom below the crystal."]}, "run_times": {"this_property": ["r²SCAN single point with independent-particle optics (8 atoms, 360 k-points, 114 bands, k·p interpolation between the k-points): 2.9 min on 4 vCPUs (Intel Xeon)."]}}